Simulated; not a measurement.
{"formula": "Y6ZnGe2S14", "space_group": "P3", "property": "surface energy and band edges", "of": {"face": "(0 0 0 1)", "terminations": ["S, with 3 Y at 1.22 Å beneath it as cut", "Ge, with 3 S at 0.94 Å beneath it as cut"]}, "method": {"name": "r²SCAN on a slab", "program": "dft"}, "notes": ["The cut isn't flat, but goes round some atoms.", "The slab's two sides differ, so its energy and stress are their means, and any pair of numbers is in the order of the terminations.", "The slab is bare and stoichiometric. A learned potential (PET-OMat) chose its cut.", "The remaining notes are on the crystal's structure and ground state.", "The gap in r²SCAN is typically 20 to 30% too narrow, by our tests."], "caution": "Some of these results are doubtful; see the notes after them.", "values": {"mean_surface_energy_J_per_m2": null, "ionisation_energy_eV": null, "electron_affinity_eV": null}, "structure": {"cell": {"a": 9.746, "c": 5.917}, "sites": [["Y", "3d", 0.1428, 0.3592, 0], ["Y", "3d", 0.3591, 0.2178, 0.5086], ["Zn", "1a", 0, 0, 0.2921], ["Ge", "1b", "1/3", "2/3", 0.4222], ["Ge", "1c", "2/3", "1/3", 0.9335], ["S", "1b", "1/3", "2/3", 0.7943], ["S", "1c", "2/3", "1/3", 0.3043], ["S", "3d", 0.1015, 0.251, 0.5592], ["S", "3d", 0.0963, 0.5727, 0.2647], ["S", "3d", 0.2483, 0.1457, 0.0785], ["S", "3d", 0.5227, 0.0965, 0.7744]], "relaxed_in": "r²SCAN", "starting_structure": "a calculated one from the Materials Project", "slab": {"atoms": 69, "thickness_A": 17.8, "surface_cell": {"a": 9.75, "b": 9.75, "gamma": 120.0}}}, "ground_state": {"method": "r²SCAN", "program": "dft", "energy_above_hull_meV_per_atom": 11, "magnetic_order": "none"}, "notes_on_the_results": {"notes": ["As cut, the slab has an electric field inside, from a polar cut or from charge that passes between its sides, and it wasn't relaxed. Another termination of this face needn't have one. Such a field tilts a slab's levels, and makes its energy depend on its thickness. So its figures are unreliable, and none is given as a value.", "The cut breaks 7.3 Y–S (2.77 to 3.03 Å) and 2.4 Ge–S (2.19 to 2.20 Å) bonds per nm², besides 3.6 Y–S (3.50 Å) contacts, for the two new faces together."], "on_the_method": {"known_error": "None applies, since it gives no value."}}, "run_times": {"this_property": ["The learned potential PET-OMat, first guess at the structure, which DFT may not use (23 atoms): 9 s on 4 vCPUs (Intel Xeon).", "The learned potential PET-OMat, screening and relaxations of candidate slabs, 5 runs (at most 128 atoms): from 72 s (1 face) to 6.0 min (13 faces) on 16 vCPUs (AMD EPYC), summing to 13 min.", "r²SCAN single point, 30 runs: from 7 s (46 atoms, 18 k-points) to 14 min (138 atoms, 30 k-points, cell with vacuum) on 16 vCPUs (AMD EPYC), summing to 77 min.", "r²SCAN single point, 5 runs (23 atoms): from 18 s (36 k-points) to 38 s (42 k-points) on 4 vCPUs, summing to 2.2 min.", "r²SCAN relaxation in a fixed cell, 4 runs (cell with vacuum): from 33 s (46 atoms, 6 k-points, 7 steps) to 2.7 min (138 atoms, 4 k-points, 7 steps) on 16 vCPUs (AMD EPYC), summing to 5.5 min.", "r²SCAN single point with band energies, 2 runs (cell with vacuum): 1.9 min (69 atoms, 12 k-points, bands at 22 k-points) and 4.8 min (138 atoms, 6 k-points, bands at 14 k-points) on 16 vCPUs (AMD EPYC).", "r²SCAN single point with band energies, 2 runs (23 atoms, bands at 1 k-point): 12 s (18 k-points) and 13 s (24 k-points) on 4 vCPUs (AMD EPYC).", "HSE06 single point with band energies (23 atoms, 24 k-points, bands at 3 k-points): 77 s on 16 vCPUs (AMD EPYC).", "HSE06 single point, 2 runs (cell with vacuum): 1.7 min (46 atoms, 6 k-points) and 4.0 min (92 atoms, 4 k-points) on 16 vCPUs (AMD EPYC).", "Together these used 30 vCPU-hours.", "These runs were for 9 cuts of its faces together."]}}